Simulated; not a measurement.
{"formula": "CoSb", "space_group": "P6_3/mmc", "property": "plasma frequency and Fermi velocity", "method": {"name": "r²SCAN", "program": "The DFT code and BoltzTraP2 26.3.1", "known_error": "In our tests on 28 metals, its plasma frequencies missed the measured ones by 13% in the median and were mostly too high, most of all in the magnets Fe and FeSn, at 1.7 and 2.6 times the measured."}, "notes": ["BoltzTraP2 interpolated the bands from 648 irreducible k-points. The sums over the Fermi surface are at 300 K, without spin–orbit coupling, averaged over magnetic domains. The plasma frequency is Drude's, unscreened. All electrons are taken to have one mean free path λ, which isn't calculated. Correlations that make electrons heavier are left out.", "These are the figures of the magnetic order that is given, and can change much with that order.", "The remaining notes are on the crystal's structure and ground state.", "r²SCAN puts the magnetic metals Cr, Fe and Co too low in energy beside many of their compounds, so one that has been made can seem unstable, most of all where that element is among its competing phases.", "r²SCAN can give a metal moments that are too large, or that the real one lacks, and can choose the wrong order."], "caution": "The crystal's structure or ground state is in some doubt; see the notes after the results.", "values": {"plasma_frequency_eV": 3.96, "rms_fermi_velocity_1e5_m_per_s": 4.52, "resistivity_times_mean_free_path_1e-16_ohm_m2": 14.6, "lowest_plasma_frequency_eV": 3.32, "highest_plasma_frequency_eV": 4.25, "resistivity_times_mean_free_path_along_best_axis_1e-16_ohm_m2": 12.7, "resistivity_times_mean_free_path_along_worst_axis_1e-16_ohm_m2": 20.6}, "structure": {"cell": {"a": 3.871, "c": 5.158}, "sites": [["Co", "2a", 0, 0, 0], ["Sb", "2c", "1/3", "2/3", 0.25]], "relaxed_in": "r²SCAN", "starting_structure": "a measured one from the Crystallography Open Database"}, "ground_state": {"method": "r²SCAN", "program": "dft", "energy_above_hull_meV_per_atom": 68, "magnetic_order": "antiferromagnetic"}, "notes_on_the_results": {"notes": ["The plasma frequency is 4.25 eV in the ab plane and 3.32 along c, with a root mean square of 3.96.", "The resistivity times λ is 12.7 × 10⁻¹⁶ Ω m² in the ab plane and 20.6 along c, with a harmonic mean of 14.6.", "The remaining notes are on the crystal's structure and ground state.", "In its magnetic order, a distortion strains the crystal by up to 0.3%, which is averaged out in the structure that is given."]}, "run_times": {"this_property": ["r²SCAN single point with band energies, 5 runs (8 atoms, 1,950 k-points, spin-polarised): from 66 s (bands at 105 k-points) to 1.7 min (bands at 648 k-points) on 16 vCPUs (AMD EPYC), summing to 7.0 min.", "BoltzTraP2, band interpolation and Boltzmann transport, 3 runs (8 atoms, 14 bands): from 4 s (105 irreducible k-points) to 7 s (648 irreducible k-points) on 4 vCPUs, summing to 17 s.", "Together these used 1.9 vCPU-hours."]}}